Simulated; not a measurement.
{"step": "HfH(NH2)Cl2* → HfHCl2* + NH2*", "face": "HfN(100)", "about": "Part of a network of reactions for the thermal atomic layer deposition of HfN on itself. The slab was cut from the crystal at rev-vdW-DF2's lattice (a = 4.529 Å), and is 6.9 Å thick, with its lowest 50% of atoms held and Hf and N outermost. In rev-vdW-DF2 it had the lowest surface energy of 6 endings with the film's own formula, of 6 low-index faces that aren't polar, each in its smallest cell. In rev-vdW-DF2's tests of this slab with Cl, CO and an adatom, a finer k-mesh than the energies' moved an energy of adsorption by up to 0.02 eV (1.1%), a wider cell (where the site was the same) by 0.01 eV (0.6%), and more held layers by 0.07 eV (3.0%), where the percentages are of those energies' mean size. Its low work function can bring the program's warning of density in the vacuum, but 7.5 Å more vacuum moved the energies of NH₃, NH₂ and Br by at most 0.001 eV (0.1% of their binding). Vibrations are taken on a rigid slab, so by the reduced mass the stretch of a bond to one of its N, other than H's, can be a quarter or more too low.", "method": "Plane-wave PAW DFT in our DFT code. rev-vdW-DF2 made the structures and vibrations, from starts that learned potentials proposed, and r²SCAN+rVV10, optB88-vdW and RPBE are single points on those structures. optB88-vdW is close kin to rev-vdW-DF2, so their agreement shows little, and RPBE has no dispersion, so it binds large fragments too weakly. A star marks what is adsorbed. Each fragment is alone in its cell on a clean face, where a film that grows is crowded and rough. Energies are electronic, with no zero-point energy unless they say so. The slab is Hf40N40, with its lowest 40 atoms held, in a cell of 1.03 nm² by 25 Å, with a dipole correction. Its k-mesh is 2×2 shifted for structures and 3×3 for energies, which are extrapolated from a Gaussian smearing of 0.2 eV. Each energy had a search for lower electronic states. rev-vdW-DF2's also tested for a magnet, and the other methods have spin only where it found one. Wavenumbers are with the slab held still, so by the reduced mass the stretch of a bond to one of its atoms is too low, by up to about half where that atom is much the lighter. Reactants and products are each at their lowest found, and apart, from runs that aren't among those timed here. Atoms count as bonded within 1.22 times the sum of their covalent radii plus 0.1 Å, and hollows of different stacking aren't told apart.", "search": "The learned potential PET-MAD began 18 scans and 40 guesses with the bonds half made, and refined the lowest, which it also tried at 24 other places. Another learned potential climbed from 32 copies of the lowest tops. DFT tried 3 of the lowest paths, and a lower one may exist. Moves between sites and conformers are taken to be faster than the step. One calculator jumped between all these structures, which is the likely cause of any warning on its trajectory's energy.", "known_errors": ["Against 15 barriers of small molecules on Ru, Rh, Ir and NiAl, derived from measurements (three are those of functionals that match molecular beams, one of them RPBE), the mean absolute error was 0.41 eV (46% of the mean size) in rev-vdW-DF2, 0.50 (55%) in r²SCAN+rVV10, 0.35 (39%) in optB88-vdW and 0.16 (18%) in RPBE. On average rev-vdW-DF2 put the 7 from the gas 0.56 eV (77%) too low, the 5 splittings on the surface 0.29 eV (31%) too low and the 3 recombinations 0.28 eV (22%) too high. In rev-vdW-DF2, 29 differences between them of over 0.2 eV (0.87 on average) were 58% off, and 86% had the right sign. So rev-vdW-DF2 missed our pass mark (0.2 eV and 25%, with differences under 50% off and 85% right in sign). RPBE met it. Trends between faces are barely tested. No measured case had a halogen, a precursor or a large ligand, or was on Mo or a silicide.", "In all 26 whole reactions that were checked against tabulated enthalpies (of metal halides, carbonyls and RuO₄), all four methods put the way from the gaseous precursor to the film too far uphill, by a mean 1.6 to 1.9 eV a molecule (47% to 57% of the mean size). Their spread doesn't show this error, and how it's shared among the steps is unknown.", "A random 162 steps were searched again on PET-MAD alone, about three times as hard and from another seed. In rev-vdW-DF2 its top was over 0.1 eV lower (about 14% of a typical barrier) in 24, and that much higher in 11. Only 10 of the lower ones were converged saddles that lead to the products, and those were at most 0.5 eV lower.", "As a test of the program alone, VASP made r²SCAN+rVV10 single points on the same structures for 1099 steps of smaller fragments without spin. Its barriers differed from our DFT code's by a mean 0.004 eV (0.6% of their mean size), and by at most 0.03."], "outcome": "The top is a saddle that was converged on DFT's forces, with a negative curvature along its mode. DFT relaxations from its two sides gave the structures before and after it. Those could stop at 0.05 eV/Å, so either may be a shelf and no true minimum.", "top_above_the_reactants_eV": {"rev-vdW-DF2": 1.57, "r²SCAN+rVV10": 1.62, "optB88-vdW": 1.53, "RPBE": 1.59, "range": "0.09 eV, 6% of their mean size (0.09 eV without RPBE)"}, "reaction_energy_eV": {"rev-vdW-DF2": 1.24, "r²SCAN+rVV10": 1.21, "optB88-vdW": 1.2, "RPBE": 1.19, "range": "0.05 eV, 4% of their mean size (0.04 eV without RPBE)", "signs": "agree"}, "rates": {"about": "By transition-state theory, at kT/h over the highest in free energy of the top and the two sides, with no tunnelling, diffusion or count of equivalent paths. Where two fragments meet, a constant is per site, and is to be multiplied by both coverages. The adsorbate's atoms vibrate harmonically on a rigid slab, with imaginary modes and those under 50 cm⁻¹ raised to that, which understates the entropy of what is loosely bound.", "°C": [200, 300, 400], "forward": {"rev-vdW-DF2_zero_point_change_to_the_top_eV": -0.02, "rev-vdW-DF2_prefactor_over_the_top_at_300_°C_per_s": "6.5e+12", "log10_rate_constant_per_s": {"rev-vdW-DF2": [-3.7, -0.8, 1.3], "r²SCAN+rVV10": [-4.3, -1.3, 0.8], "optB88-vdW": [-3.3, -0.5, 1.5], "RPBE": [-3.9, -1.0, 1.1], "range": [1.0, 0.8, 0.7], "range_without_RPBE": [1.0, 0.8, 0.7]}}, "backward": {"rev-vdW-DF2_zero_point_change_to_the_top_eV": -0.02, "rev-vdW-DF2_prefactor_over_the_top_at_300_°C_per_s": "4.6e+12", "log10_rate_constant_per_s": {"rev-vdW-DF2": [9.4, 10.0, 10.4], "r²SCAN+rVV10": [8.4, 9.2, 9.7], "optB88-vdW": [9.2, 9.9, 10.3], "RPBE": [8.6, 9.3, 9.8], "range": [1.0, 0.8, 0.7], "range_without_RPBE": [1.0, 0.8, 0.7]}}}, "in_rev-vdW-DF2": {"apart": {"HfH(NH2)Cl2*": "Hf to 4 Hf and 1 N; Cl to 1 Hf (×2); H to 1 Hf; N to 1 Hf", "HfHCl2*": "Hf to 4 Hf and 1 N; Cl to 1 Hf (×2); H to 1 Hf", "NH2*": "N to 2 Hf"}, "along_the_path": {"before": {"eV_against_the_top_on_the_structures_mesh": -1.54, "parting_Hf1–N5_Å": 2.17, "bonded": "Hf to 4 Hf and 1 N; Cl to 1 Hf (×2); H to 1 Hf; N to 1 Hf"}, "top": {"eV_against_the_top_on_the_structures_mesh": 0.0, "parting_Hf1–N5_Å": 3.24, "bonded": "Hf to 4 Hf and 1 N; Cl to 1 Hf (×2); H to 1 Hf; N to 2 Hf"}, "after": {"eV_against_the_top_on_the_structures_mesh": -0.05, "parting_Hf1–N5_Å": 3.71, "bonded": "Hf to 4 Hf and 1 N; Cl to 1 Hf (×2); H to 1 Hf; N to 2 Hf"}}, "at_the_top": {"bonds_to_the_slab_Å": {"Hf1–N(s)": [2.12], "Hf1–Hf(s)": [3.01, 3.04, 3.18, 3.19], "Cl2–Hf(s)": [2.61], "Cl3–Hf(s)": [2.69], "H4–Hf(s)": [2.04], "N5–Hf(s)": [2.3, 2.53]}, "own_bonds_Å": {"Hf1–Cl2": 2.49, "Hf1–Cl3": 2.5, "Hf1–H4": 1.98, "N5–H6": 1.03, "N5–H7": 1.03}, "bader_charge_e": -1.17, "bader_charges_e": {"Hf1": 1.53, "Cl2": -0.7, "Cl3": -0.73, "H4": -0.63, "N5": -1.29, "H6": 0.31, "H7": 0.33}, "work_function_eV": {"clean": 2.87, "with_it": 3.22}, "d_band_centre_of_the_bonded_atoms_when_clean_eV": 1.44, "largest_move_of_a_slab_atom_Å": 0.21, "wavenumbers_cm-1": "133i 59 73 98 107 143 161 181 226 266 270 382 516 549 680 757 1067 1344 1487 3324 3417", "structure_Å": "Hf1 0.00 0.00 2.07; Cl2 0.90 2.26 2.60; Cl3 2.13 -1.19 2.65; H4 -1.76 0.89 2.00; N5 -0.57 -3.18 1.88; H6 -1.32 -3.46 2.51; H7 0.28 -3.05 2.45; Hf(s) 0.96 2.22 -0.01; Hf(s) 1.99 -0.87 -0.02; Hf(s) -2.13 1.14 0.01; Hf(s) -1.08 -1.95 0.01; N(s) -0.09 0.16 -0.04; Hf(s) -0.10 -4.83 0.01"}}, "run_times": ["a search for a fragment's poses with the learned potential PET-MAD (87 atoms): 500 s on 16 vCPUs (AMD EPYC).", "a search for a step's saddles with the learned potential PET-MAD (87 atoms): 637 s on 16 vCPUs (Intel Xeon).", "rev-vdW-DF2 search for a saddle and its ends in our DFT code, with the learned potential PET-MAD choosing the steps (87 atoms): 1,329 s on 16 vCPUs (AMD EPYC).", "rev-vdW-DF2 relaxation of a slab in our DFT code (80 atoms): 41 s on 16 vCPUs (AMD EPYC).", "rev-vdW-DF2 single point on a slab in our DFT code, with a search for lower electronic states, 3 runs (80 to 87 atoms): 50 to 654 s each on 16 vCPUs (AMD EPYC, Intel Xeon).", "r²SCAN+rVV10 single point on a slab in our DFT code, with a search for lower electronic states, 2 runs (80 to 87 atoms): 185 to 692 s each on 16 vCPUs (AMD EPYC, Intel Xeon).", "optB88-vdW single point on a slab in our DFT code, with a search for lower electronic states, 2 runs (80 to 87 atoms): 68 to 94 s each on 16 vCPUs (AMD EPYC).", "RPBE single point on a slab in our DFT code, with a search for lower electronic states, 2 runs (80 to 87 atoms): 60 to 98 s each on 16 vCPUs (AMD EPYC, Intel Xeon).", "searches for saddles and their ends with a learned potential, and not DFT (87 atoms): 24 s on one shared H100.", "rev-vdW-DF2 force constants of an adsorbate by finite differences in our DFT code, 2 runs (87 atoms): 488 to 867 s each on 16 vCPUs (Intel Xeon)."]}